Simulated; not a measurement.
{"formula": "K3USn2Te6", "space_group": "C2/m", "property": "magnetic ground state among collinear orders", "method": {"name": "r²SCAN+rVV10", "program": "dft", "known_error": "On compounds of Ce, Yb and the actinides in our tests, it told rightly whether a magnet has a net moment or is an antiferromagnet in 29 of 41, and gave moments to 30 of 43 that have no magnetic order. Its competing phases and elements may have used any of our builds. Put on one zero, their energies agreed within 0.13 meV per atom in nine of ten, but about one magnetic run in fifty ended in another state."}, "notes": ["The moments are spins alone, and a site's is that within a sphere whose radius is about 0.4 of its atom's shortest bond.", "A label such as Te1 counts that element's sites, in the structure's order.", "The values with spin–orbit coupling rest on a further run, with no atom moved and the spins started along c. All the others leave it out. A small change in an actinide's spin doesn't show that the coupling matters little.", "A partly filled 5f shell has several states in r²SCAN, and a calculation can end in one that is up to 0.1 eV per atom above the lowest, with another gap and another ranking of the magnetic orders.", "The moments on uranium are the spins alone, without the orbital moment, which opposes the spin and is usually as large or larger. The real moments on uranium, and their order, may be quite different, or they may vanish."], "caution": "Some of these results are doubtful; see the notes after them.", "values": {"magnetic_order": "antiferromagnetic", "kind_of_order_is_decided_in_this_method": true, "net_moment_μB_per_formula_unit": 0.0, "site_moments_μB": {"U": [1.8, -1.8], "Te1": [0.08, -0.08], "Te2": [0.08, -0.08]}, "with_spin_orbit": {"sizes_of_spin_moments_μB": {"U": 1.58}}, "without_it_on_the_same_k_points": {"sizes_of_spin_moments_μB": {"U": 1.8}}, "list_of_orders": [{"order": "the ground state's order (spins opposed in all of the U–U pairs at 7.93 Å and all at 8.36 Å)", "energy_meV_per_magnetic_atom": -14.0}, {"order": "spins opposed in half of the U–U pairs at 7.93 Å and all at 8.36 Å", "energy_meV_per_magnetic_atom": -13.8}, {"order": "spins opposed in half of the U–U pairs at 7.93 Å and none at 8.36 Å", "energy_meV_per_magnetic_atom": -13.7}, {"order": "spins opposed in all of the U–U pairs at 7.93 Å and none at 8.36 Å", "energy_meV_per_magnetic_atom": -13.6}, {"order": "parallel spins", "energy_meV_per_magnetic_atom": 0}]}, "structure": {"cell": {"a": 7.924, "b": 13.717, "c": 8.363, "beta": 108.39}, "sites": [["K", "2a", 0, 0, 0], ["K", "4g", 0, 0.3266, 0], ["U", "2d", 0, 0.5, 0.5], ["Sn", "4h", 0, 0.1653, 0.5], ["Te", "4i", 0.2523, 0, 0.7101], ["Te", "8j", 0.2282, 0.3405, 0.7077]], "relaxed_in": "r²SCAN+rVV10", "starting_structure": "a calculated one from the Alexandria database"}, "ground_state": {"method": "r²SCAN+rVV10", "program": "dft", "energy_above_hull_meV_per_atom": 9}, "notes_on_the_results": {"notes": ["By their coarse meshes of k-points, the list's energies can be several meV off.", "Spins are opposed in 2/3 of the U–U pairs at 7.92 Å and in all at 8.36 Å. With its spins parallel, the net moment is 1.00 μB per formula unit, which counts the spin outside the spheres too.", "This is the lowest state found from seven collinear starts. The list's distances and energies, per U, are from rougher runs with fewer k-points, on the structure relaxed from parallel spins. With the two compared states relaxed and with the full k-points, this state lies 13.6 meV per U below parallel spins. The list leaves out further states, from −1.1 up.", "The ground state's band edges weren't searched for again with spin–orbit coupling, so its gap with that may be too wide.", "In r²SCAN+rVV10, a gap as narrow as this crystal's is often half the real one, or less."]}}